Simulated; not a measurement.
{"formula": "CuP4S3Br", "space_group": "Cmce", "property": "band gap", "method": {"name": "HSE06, without phonons or spin–orbit coupling, but for the values that name the coupling", "program": "dft", "known_error": "In our tests on 80 compounds of Cu or Ag, HSE06 missed the measured gap by 0.35 eV on average, and was usually too narrow."}, "notes": ["HSE06's band edges were sought on its k-mesh, at points where the ground state's bands lie at or near their edges, and where its own levels pointed to a narrower gap. So a place that symmetry doesn't fix is usually taken from those bands, and is only rough.", "Coordinates of k are in the reciprocal axes of the conventional cell.", "The remaining notes are on the crystal's structure and ground state.", "r²SCAN binds monovalent Cu in halides too weakly against divalent Cu and the metal, by 0.3 to 0.5 eV for each Cu atom in our tests against measurement. So it makes the real CuCl, CuBr and CuI unstable, and halides with less Cu too stable."], "structure": {"cell": {"a": 7.532, "b": 21.944, "c": 10.105}, "sites": [["Cu", "8d", 0.1894, 0, 0], ["P", "8f", 0, 0.1202, 0.28], ["P", "8f", 0, 0.2172, 0.5328], ["P", "16g", 0.1476, 0.082, 0.4573], ["S", "8f", 0, 0.2138, 0.3234], ["S", "16g", 0.2149, 0.1577, 0.5717], ["Br", "8f", 0, 0.0298, 0.8131]], "relaxed_in": "r²SCAN+rVV10", "starting_structure": "a calculated one from the Materials Project"}, "values": {"band_gap_eV": 2.66, "gap_type": "indirect", "valence_top_at": "Γ", "conduction_bottom_at": "zone-boundary point k = (0, 1, 0)", "least_direct_gap_eV": 2.74, "least_direct_gap_at": "near k = (0, 0.48, 0)", "band_gap_with_spin_orbit_eV": 2.65}, "ground_state": {"method": "r²SCAN+rVV10", "program": "dft", "energy_above_hull_meV_per_atom": 2, "band_gap_eV": 1.77, "magnetic_order": "none"}, "notes_on_the_results": {"notes": ["At their nearest, the two edges' k-points lie 0.29 Å⁻¹ apart.", "The gap with spin–orbit coupling is HSE06's, less the 0.01 eV that the coupling takes from the gap in r²SCAN on this structure."]}, "run_times": {"this_property": ["HSE06 single point with band energies (36 atoms, 15 k-points, bands at 7 k-points): 43 s on 32 vCPUs (AMD EPYC).", "r²SCAN single point, 2 runs (36 atoms): 11 s (3×3×3 k-mesh) and 16 s (48 k-points) on 16 vCPUs (AMD EPYC).", "r²SCAN single point with band energies, 2 runs (36 atoms, 3×3×3 k-mesh): 13 s (bands at 10 k-points) and 18 s (bands at 36 k-points) on 16 vCPUs (AMD EPYC).", "r²SCAN+SOC single point with band energies (36 atoms, 3×3×3 k-mesh, with a search for the band edges over many further k-points): 39 s on 16 vCPUs (AMD EPYC).", "Together these used 49 vCPU-minutes.", "Of these, the runs added for a study of the band edges with spin–orbit coupling (methods run: r²SCAN, r²SCAN+SOC) used 26 vCPU-minutes.", "A calculation may also rest on runs that weren't added for it."]}}